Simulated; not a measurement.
{"material": "amorphous Si₈₂Zr₁₈ oxide", "family": "silicate glasses and oxynitrides", "design": {"base": "Si", "second": "Zr", "second_percent": 18, "third": null, "third_percent": 0, "fourth": null, "fourth_percent": 0, "nitrogen": 0}, "nominal_atomic_percent": {"O": 66.67, "Si": 27.33, "Zr": 6.0}, "method": "The learned potential PET-MAD-S 1.6 cooled 6 melts of about 100 atoms (starting temperature 4200 to 4500 K) at 93 to 98 K/ps, with its pressure corrected to DFT's, to 45% of their starting temperature, and then to 300 K in a few ps. r²SCAN+rVV10 then relaxed each glass's atoms and volume at 0 K. Springs kept the hot anions from pairing. So fast a quench leaves more disorder than a real glass has, and the composition may really crystallise or unmix. VASP then calculated the cells in r²SCAN+rVV10 at one k-point, without spin. A cell counts as relaxed if no force is over 0.15 eV/Å. A learned potential proposes how the ions follow a strain or a field, and directions in which it slides are pinned. That can leave one cell's modulus a fifth too high. The moduli are Voigt's averages, an upper bound. Neighbours are counted within 1.32 times the cation's usual distance to its three nearest anions, and their means are over the cations. The mean bond length averages each kind of bond's median. The formation energy is from the elements' crystals and molecules, whose runs had their own cutoff and k-meshes, with no correction. The electrons' responses are plain r²SCAN's. The spectrum is of independent electrons on a finer mesh, with the empty bands raised by HSE06's shift. Tauc's line is fitted where α is 30,000 to 200,000 per cm, and no gap is given where it ends well below the cells' lowest transitions. The index is at 633 nm, from ε∞ in a finite field, with that spectrum's dispersion.", "check_against_measurements": {"summary": "Against measurements on dense films and bulk glasses of oxides and oxynitrides, this method's mean error, and its root-mean-square error in a change, were: density 1% low and 5% (45 cases); Young's modulus 18% low and 21% (29 cases); index 1% high and 3% (34 cases); dielectric constant κ 3% low and 37% (76 cases); Tauc gap 13% low and 23% (31 cases, and 1 with no value). Over amorphous materials of all sorts, they were 1% high and 2% for 50 bond lengths, and 1% high and 13% for 53 coordination numbers. No formation energy or thermal conductivity was compared.", "properties": {"density": {"bar": "met", "least_change_taken_as_resolved": "12%"}, "Young's modulus": {"bar": "missed, with an error in a change of 21% (23% among films), against a bar of 11% and 64% for predicting no change", "least_change_taken_as_resolved": "26%"}, "refractive index": {"bar": "missed, with an error in a change of 4.1% among films, against a bar of 3.5% and 19% for predicting no change", "least_change_taken_as_resolved": "7%"}, "dielectric constant κ": {"bar": "missed, with an error in a change of 37% (45% among films), against a bar of 15% and 90% for predicting no change", "least_change_taken_as_resolved": "45%"}, "Tauc gap": {"bar": "missed, with an error in a change of 23%, against a bar of 9% and 39% for predicting no change", "least_change_taken_as_resolved": "26%"}, "mean bond length": {"bar": "missed, with an error in a change of 2.7% among films, against a bar of 2% and 22% for predicting no change", "least_change_taken_as_resolved": "4%"}, "mean coordination number": {"bar": "missed, with an error in a change of 13% (15% among films), against a bar of 10% and 69% for predicting no change", "least_change_taken_as_resolved": "17%"}}}, "density_g_per_cm3": {"mean": 2.695, "standard_error": 0.091, "cells": 6}, "youngs_modulus_gpa": {"mean": 64.974, "standard_error": 5.782, "cells": 6}, "refractive_index": {"mean": 1.563, "standard_error": 0.028, "cells": 4}, "static_dielectric_constant": {"mean": 5.424, "standard_error": 0.167, "cells": 4}, "tauc_gap_ev": {"mean": 6.054, "standard_error": 0.136, "cells": 4}, "mean_coordination": {"mean": 4.186, "standard_error": 0.029, "cells": 6}, "mean_bond_length_angstrom": {"mean": 1.705, "standard_error": 0.005, "cells": 6}, "formation_energy_ev_per_atom": {"mean": -3.061, "standard_error": 0.006, "cells": 6}, "reuss_lower_bound_on_youngs_modulus_gpa": 59.265, "neighbours": {"O": {"Si": {"number": 1.638, "median_distance_angstrom": 1.62}, "Zr": {"number": 0.455, "median_distance_angstrom": 2.013}}, "Si": {"O": {"number": 4.0, "median_distance_angstrom": 1.62}}, "Zr": {"O": {"number": 5.028, "median_distance_angstrom": 2.013}}}, "spectrum": {"note": "Near and below the gap it includes the defect states that so fast a quench leaves.", "photon_energy_ev": [5.1, 5.6, 6.1, 6.6, 7.1, 7.6, 8.1, 8.6, 9.1], "epsilon_2": [0.003, 0.004, 0.025, 0.17, 0.452, 0.994, 1.052, 1.185, 1.337]}, "notes_on_the_results": {"remarks": ["HSE06's highest filled and lowest empty levels at Γ, which may be a defect's, lie 5.64, 3.79, 5.16, 5.81 eV apart in the cells. It puts the six levels on each side of the gap 1.22 eV further apart, on average, than r²SCAN does.", "Tauc's line is fitted to the cells' mean r²SCAN spectrum of independent electrons, raised by that much, where α is 30,000 to 200,000 cm⁻¹. α first reaches 10,000 cm⁻¹ at 6.30 eV and 100,000 cm⁻¹ at 7.20 eV.", "The cells' own indices are 1.612, 1.482, 1.583, 1.573, and those cells' mean density is 2.652 g/cm³."]}, "run_times": ["melt and quench on the learned potential PET-MAD-S 1.6, 4 runs (99 atoms): 9,309 to 10,165 s each on 4 vCPUs (AMD EPYC).", "r²SCAN+rVV10 relaxation in VASP, 6 runs (99 to 102 atoms): 240 to 443 s each on 16 vCPUs (AMD EPYC, Intel Xeon).", "r²SCAN response to a field in VASP, 4 runs (99 atoms): 1,255 to 1,680 s each on 16 vCPUs (AMD EPYC, Intel Xeon).", "r²SCAN response to a field in VASP (again, by damped steps, as the Born charges had missed their sum rule), 3 runs (99 atoms): 1,041 to 1,301 s each on 16 vCPUs (Intel Xeon).", "r²SCAN+rVV10 force constants in VASP, 4 runs (99 atoms): 259 to 692 s each on 16 vCPUs (AMD EPYC, Intel Xeon).", "r²SCAN+rVV10 elastic constants in VASP, 6 runs (99 to 102 atoms): 603 to 1,055 s each on 16 vCPUs (AMD EPYC, Intel Xeon).", "HSE06 levels in VASP, 4 runs (99 atoms): 132 to 212 s each on 16 vCPUs (AMD EPYC, Intel Xeon).", "r²SCAN optical spectrum in VASP, 4 runs (99 atoms): 430 to 635 s each on 16 vCPUs (Intel Xeon).", "melt and quench on the learned potential PET-MAD-S 1.6 (with VASP's single points, to correct its pressure), 2 runs (99 to 102 atoms): 5,628 to 7,734 s each on 4 vCPUs (AMD EPYC)."]}